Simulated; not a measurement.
{"material": "amorphous SiO₂/largely crystalline HfO₂ with an oxide layer of 75% Mg and 25% Ba", "family": "dipole layers between amorphous silica and largely crystalline hafnia", "design": {"dopant": "Mg", "codopant": "Ba", "share": 25}, "added_cations_1e14_per_cm2": {"Ba": 1.81, "Mg": 5.44}, "method": "Learned potentials made this structure. NEP89 quenched the two films, and PET-MAD relaxed them, and then, with every mass set to 25 u, melted the middle of the stack at 5000 K, held it at 3200 K for 4.5 ps, cooled it to 1400 K in 9 ps and then to 100 K, and relaxed it. r²SCAN at 500 eV (PAW, Γ point, dipole correction) then relaxed it for up to 12 steps, towards 0.12 eV/Å. Atoms tagged 0 stayed where the potentials put them, and those tagged 2 moved as one body. The undoped stacks' and crystalline oxides' values were calculated beforehand in the DFT code, with the same PAW files. A threshold shift is the vacuum step of a blank, which is the same stack with a layer of HfO₂, less this stack's.", "check_against_measurements": "This method missed its check: for six elements, differences between mean shifts were 0.32 V off, where 0.25 was allowed and predicting no change gives 0.44. That supports a large change's direction, and not its size. The other quantities are unchecked. No measured shift was compared for Ba.", "limits": "There is no silicon channel, gate metal or fixed charge, and the layer was put at the interface by hand. The potentials have no explicit long-range electrostatics. PET-MAD's energies favour large dipoles more than r²SCAN's do, so it probably exaggerates differences between layers. The slab's free faces can set its gap. The melt's height is fixed by an assumed volume for each oxide, which the added thickness mostly repeats.", "note": "This is one small glass. Its step scatters from glass to glass by 0.6 to 1.2 V, depending on the layer, so only the mean of many is a prediction. A state's shares are as the DFT code divides it among the atoms, and another division would give other shares.", "zero_of_the_shifts": "The blank only adds HfO₂ to HfO₂, which should shift nothing, yet its vacuum step lies 0.26 ± 0.05 V from that of the stack with no layer, for an unknown cause. So the zero of these shifts is unsure by about that much, and those from the blank were mostly more negative than the measured ones.", "threshold_shift_of_all_cells_V": {"mean": -0.705, "standard_error": 0.079, "cells": 128, "mean_from_the_stack_with_no_layer": -0.441}, "r2SCAN": {"vacuum_step_hafnia_less_silica_eV": -0.921, "slab_gap_eV": 4.396, "highest_filled_state_shares": {"O": 0.93, "Si": 0.05, "Hf": 0.0, "Mg": 0.0, "Ba": 0.02}, "lowest_empty_state_shares": {"O": 0.49, "Si": 0.01, "Hf": 0.44, "Mg": 0.04, "Ba": 0.02}, "threshold_shift_V": 0.467, "largest_force_left_eV_per_angstrom": 0.099, "dopants": {"Ba": {"effective_coordination_number": 5.31, "oxygen_bond_angstrom": 2.695, "share_of_its_oxygens_on_Si": 0.8, "share_of_its_oxygens_on_Hf": 0.4}, "Mg": {"effective_coordination_number": 4.3, "oxygen_bond_angstrom": 2.019, "share_of_its_oxygens_on_Si": 0.48, "share_of_its_oxygens_on_Hf": 0.72}}, "Si_O_Si_bridges": 42, "oxygens_on_one_Si": 13, "O_O_bonds": 0}, "structure_from_the_learned_potentials": {"cell_angstrom": [10.5, 10.5, 29.0], "elements": "O O Si Si Si O O O Si O O Si O O Si O Si O Si Si O O O O O Si O Si O O O O Si O Si Si O O Si O O O O Si O O O O O O Si O O Si O O O O O O Si O Si O Si Si O O O Si Si O O O O O O O Hf O O Hf O Hf O Hf Hf O Hf O Hf Hf O O Hf O O O Hf O O O O O O Hf O O Hf O O Hf O O Hf O Hf O Hf O Hf Hf Hf O Hf O Hf O O O Hf O O O O O O O O O Hf O O Hf O O O Mg Mg Ba O Mg O Mg Ba O Mg O Mg O", "tags": "1110001110011001101110100001111000000010001001111010111100111110101110002211112111212211122112112221222112211121111121111221221112121211221111121111111111111111", "positions_angstrom": [[7.287, 7.088, 12.111], [9.612, 0.472, 10.993], [0.874, 6.544, 11.192], [5.177, 0.056, 7.081], [10.236, 8.836, 7.467], [8.065, 0.122, 8.78], [1.982, 0.343, 15.03], [2.872, 9.727, 12.827], [6.021, 0.808, 13.068], [1.141, 4.42, 7.861], [4.697, 5.555, 5.9], [6.12, 5.444, 15.163], [4.449, 0.984, 14.043], [2.021, 5.082, 5.496], [1.091, 3.98, 6.294], [2.006, 9.778, 10.314], [3.365, 10.245, 14.233], [6.965, 6.523, 7.044], [9.042, 9.988, 9.887], [4.798, 4.051, 9.546], [1.106, 6.306, 9.622], [5.476, 10.496, 8.644], [8.094, 6.675, 9.477], [4.266, 1.364, 6.682], [8.49, 2.088, 7.051], [3.159, 6.142, 6.026], [2.283, 10.496, 5.71], [5.235, 0.994, 9.955], [5.888, 2.528, 12.769], [7.677, 5.63, 15.395], [5.194, 4.519, 11.073], [9.384, 10.019, 6.671], [2.674, 8.983, 6.224], [4.204, 9.258, 6.802], [2.622, 1.268, 6.694], [8.585, 3.684, 6.708], [8.774, 4.814, 7.888], [2.877, 6.382, 7.614], [2.242, 0.801, 9.853], [6.706, 0.15, 6.475], [2.934, 7.616, 5.342], [1.292, 8.655, 7.056], [1.223, 1.872, 10.484], [8.154, 0.487, 7.202], [1.854, 2.555, 6.116], [8.108, 8.932, 10.704], [3.22, 4.507, 9.421], [3.865, 9.11, 15.286], [5.424, 2.535, 9.465], [9.471, 7.399, 7.274], [2.872, 8.901, 11.397], [7.084, 4.106, 6.117], [6.004, 4.949, 13.58], [10.461, 1.774, 11.495], [6.052, 0.499, 11.312], [1.145, 5.217, 12.052], [10.009, 3.853, 5.861], [5.543, 4.683, 8.264], [2.759, 5.01, 15.964], [9.83, 7.002, 11.486], [8.321, 7.308, 10.936], [5.301, 6.867, 15.31], [0.973, 1.566, 14.491], [2.164, 1.002, 8.254], [5.157, 3.97, 12.59], [2.068, 5.464, 8.677], [5.33, 4.268, 16.067], [3.704, 1.092, 10.455], [4.322, 8.473, 10.975], [8.352, 6.4, 7.907], [6.032, 5.204, 6.791], [10.206, 9.215, 9.048], [9.284, 3.333, 22.013], [1.778, 10.193, 21.394], [8.48, 9.019, 19.904], [9.877, 9.573, 15.298], [0.619, 1.327, 12.965], [2.108, 3.169, 17.813], [3.22, 8.594, 21.843], [0.182, 8.106, 19.176], [7.591, 3.748, 19.75], [3.682, 4.526, 17.806], [9.862, 8.677, 23.658], [5.837, 3.724, 20.785], [1.808, 1.598, 23.319], [2.989, 1.557, 21.656], [8.514, 0.476, 15.655], [4.924, 5.699, 20.771], [3.284, 7.127, 15.844], [4.037, 3.375, 21.809], [8.595, 1.414, 21.808], [10.38, 10.12, 19.513], [10.174, 1.89, 15.413], [6.719, 4.749, 22.553], [5.777, 0.082, 20.784], [9.644, 1.606, 20.039], [9.674, 7.027, 21.772], [7.121, 7.74, 23.584], [5.846, 6.613, 22.632], [0.871, 5.446, 17.846], [9.789, 10.168, 21.518], [1.413, 3.549, 21.519], [1.889, 8.645, 23.473], [6.55, 2.001, 21.508], [1.868, 2.908, 14.823], [0.535, 6.92, 23.233], [1.632, 6.809, 21.534], [1.845, 1.952, 19.918], [5.346, 7.345, 19.501], [10.029, 3.234, 17.915], [1.801, 5.024, 23.542], [7.354, 9.441, 18.259], [7.434, 1.02, 14.0], [3.264, 8.019, 19.877], [8.374, 2.286, 18.619], [7.075, 7.381, 18.419], [8.628, 5.237, 21.774], [2.529, 5.046, 19.659], [0.778, 3.836, 19.535], [5.108, 3.626, 18.807], [1.788, 7.031, 18.888], [2.932, 5.17, 21.834], [0.42, 3.382, 23.213], [4.25, 1.165, 19.859], [8.291, 8.536, 22.179], [9.804, 1.416, 23.501], [2.937, 1.299, 18.372], [9.822, 5.178, 20.068], [5.966, 9.641, 13.35], [7.288, 10.33, 22.177], [0.71, 4.0, 16.464], [9.825, 5.207, 23.554], [9.186, 0.078, 17.834], [5.305, 8.385, 21.396], [7.342, 6.83, 21.054], [5.499, 9.344, 19.051], [3.85, 6.76, 22.894], [4.216, 0.017, 22.081], [3.691, 3.912, 13.29], [1.875, 7.91, 17.01], [1.956, 4.942, 13.794], [0.141, 4.934, 14.797], [2.285, 6.825, 14.207], [0.596, 10.266, 23.107], [4.101, 1.94, 16.811], [1.476, 10.459, 18.131], [7.013, 0.827, 19.188], [5.843, 2.663, 17.165], [6.087, 8.728, 11.64], [9.317, 7.267, 14.278], [1.836, 7.692, 11.707], [0.959, 9.588, 16.447], [4.04, 6.513, 17.905], [8.917, 7.041, 19.526], [8.383, 3.553, 13.669], [9.583, 3.05, 11.671], [5.818, 8.778, 15.045], [7.123, 9.577, 16.236], [3.899, 2.74, 14.99], [7.622, 2.097, 16.738]]}, "structure_after_r2SCAN": {"cell_angstrom": [10.5, 10.5, 29.0], "elements": "O O Si Si Si O O O Si O O Si O O Si O Si O Si Si O O O O O Si O Si O O O O Si O Si Si O O Si O O O O Si O O O O O O Si O O Si O O O O O O Si O Si O Si Si O O O Si Si O O O O O O O Hf O O Hf O Hf O Hf Hf O Hf O Hf Hf O O Hf O O O Hf O O O O O O Hf O O Hf O O Hf O O Hf O Hf O Hf O Hf Hf Hf O Hf O Hf O O O Hf O O O O O O O O O Hf O O Hf O O O Mg Mg Ba O Mg O Mg Ba O Mg O Mg O", "tags": "1110001110011001101110100001111000000010001001111010111100111110101110002211112111212211122112112221222112211121111121111221221112121211221111121111111111111111", "positions_angstrom": [[7.234, 7.11, 12.088], [9.604, 0.496, 10.956], [0.829, 6.546, 11.139], [5.177, 0.056, 7.081], [10.236, 8.836, 7.467], [8.065, 0.122, 8.78], [1.876, 0.364, 14.944], [2.767, 9.757, 12.775], [5.941, 0.815, 13.006], [1.141, 4.42, 7.861], [4.697, 5.555, 5.9], [6.011, 5.423, 15.131], [4.362, 1.0, 13.976], [2.021, 5.082, 5.496], [1.091, 3.98, 6.294], [1.958, 9.818, 10.285], [3.276, 10.269, 14.174], [6.965, 6.523, 7.044], [9.043, 9.989, 9.877], [4.782, 4.063, 9.53], [1.081, 6.338, 9.568], [5.476, 10.496, 8.644], [8.06, 6.689, 9.464], [4.266, 1.364, 6.682], [8.49, 2.088, 7.051], [3.159, 6.142, 6.026], [2.283, 10.496, 5.71], [5.209, 1.008, 9.933], [5.792, 2.533, 12.706], [7.568, 5.582, 15.391], [5.176, 4.551, 11.043], [9.384, 10.019, 6.671], [2.674, 8.983, 6.224], [4.204, 9.258, 6.802], [2.622, 1.268, 6.694], [8.585, 3.684, 6.708], [8.774, 4.814, 7.888], [2.877, 6.382, 7.614], [2.221, 0.839, 9.851], [6.706, 0.15, 6.475], [2.934, 7.616, 5.342], [1.292, 8.655, 7.056], [1.205, 1.928, 10.448], [8.154, 0.487, 7.202], [1.854, 2.555, 6.116], [8.116, 8.938, 10.704], [3.203, 4.508, 9.418], [3.768, 9.126, 15.222], [5.39, 2.545, 9.444], [9.471, 7.399, 7.274], [2.797, 8.918, 11.362], [7.084, 4.106, 6.117], [5.932, 4.948, 13.542], [10.406, 1.839, 11.41], [6.036, 0.507, 11.267], [1.144, 5.2, 11.944], [10.009, 3.853, 5.861], [5.543, 4.683, 8.264], [2.615, 5.051, 15.872], [9.779, 6.953, 11.475], [8.286, 7.311, 10.922], [5.198, 6.853, 15.245], [0.879, 1.597, 14.417], [2.164, 1.002, 8.254], [5.083, 3.982, 12.546], [2.068, 5.464, 8.677], [5.165, 4.266, 15.994], [3.685, 1.113, 10.457], [4.252, 8.488, 10.953], [8.352, 6.4, 7.907], [6.032, 5.204, 6.791], [10.206, 9.215, 9.048], [9.037, 3.368, 21.879], [1.531, 10.229, 21.26], [8.278, 9.049, 19.767], [9.748, 9.596, 15.21], [0.519, 1.404, 12.895], [1.922, 3.201, 17.691], [2.973, 8.629, 21.708], [-0.025, 8.154, 19.016], [7.359, 3.803, 19.644], [3.488, 4.574, 17.716], [9.615, 8.712, 23.523], [5.598, 3.75, 20.679], [1.561, 1.634, 23.185], [2.742, 1.592, 21.522], [8.395, 0.502, 15.586], [4.694, 5.735, 20.644], [3.17, 7.143, 15.744], [3.79, 3.411, 21.675], [8.348, 1.449, 21.674], [10.168, 10.168, 19.392], [10.081, 1.907, 15.352], [6.472, 4.785, 22.419], [5.534, 0.117, 20.66], [9.412, 1.652, 19.916], [9.428, 7.062, 21.638], [6.874, 7.775, 23.45], [5.599, 6.649, 22.498], [0.66, 5.471, 17.708], [9.542, 10.204, 21.384], [1.166, 3.584, 21.385], [1.642, 8.68, 23.339], [6.303, 2.035, 21.4], [1.768, 2.933, 14.747], [0.288, 6.955, 23.098], [1.385, 6.844, 21.4], [1.596, 1.98, 19.78], [5.144, 7.381, 19.382], [9.816, 3.266, 17.791], [1.554, 5.059, 23.408], [7.148, 9.482, 18.145], [7.362, 1.036, 13.904], [3.034, 8.057, 19.749], [8.157, 2.353, 18.504], [6.862, 7.43, 18.278], [8.381, 5.272, 21.64], [2.304, 5.089, 19.529], [0.554, 3.876, 19.404], [4.864, 3.607, 18.707], [1.573, 7.066, 18.744], [2.685, 5.205, 21.699], [0.173, 3.417, 23.079], [4.009, 1.196, 19.747], [8.044, 8.572, 22.045], [9.557, 1.452, 23.367], [2.717, 1.331, 18.251], [9.608, 5.214, 19.943], [5.865, 9.651, 13.282], [7.041, 10.365, 22.043], [0.529, 4.004, 16.348], [9.578, 5.243, 23.42], [8.974, 0.135, 17.723], [5.058, 8.42, 21.261], [7.09, 6.88, 20.91], [5.292, 9.379, 18.931], [3.603, 6.795, 22.76], [3.969, 0.053, 21.946], [3.61, 3.929, 13.226], [1.721, 7.917, 16.868], [1.872, 4.96, 13.719], [0.026, 4.955, 14.659], [2.234, 6.842, 14.078], [0.349, 10.302, 22.973], [3.908, 1.893, 16.692], [1.268, 10.482, 18.014], [6.798, 0.875, 19.071], [5.624, 2.638, 17.1], [6.031, 8.744, 11.577], [9.159, 7.281, 14.257], [1.752, 7.722, 11.652], [0.832, 9.592, 16.33], [3.876, 6.549, 17.804], [8.72, 7.08, 19.392], [8.298, 3.574, 13.538], [9.502, 3.104, 11.522], [5.711, 8.756, 14.95], [6.998, 9.594, 16.113], [3.791, 2.752, 14.905], [7.422, 2.122, 16.623]]}, "run_times": ["melt and quench of 2 cells with the learned potential PET-MAD, 64 runs (160 atoms): 1,922 to 4,741 s each on 4 vCPUs (AMD EPYC, Intel Xeon).", "r²SCAN relaxation, 128 runs (160 atoms): 96 to 1,049 s each on 16 vCPUs (AMD EPYC, Intel Xeon).", "HSE06 single point, 4 runs (160 atoms): 416 to 700 s each on 16 vCPUs (AMD EPYC, Intel Xeon)."]}